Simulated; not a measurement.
{"step": "Rh(EtCp)(chd)* → Rh(cyclo[C(CHCH3)CHCHCHCH])(chd)* + H*", "abbreviations": {"EtCp": "ethylcyclopentadienyl, C7H9", "chd": "1,3-cyclohexadiene, C6H8"}, "face": "Rh(211)", "about": "Part of a network of reactions for the thermal atomic layer deposition of Rh on itself. The slab was cut from the crystal at rev-vdW-DF2's lattice (a = 3.811 Å), and is 8.4 Å thick, with its lowest 50% of atoms held. It has (111) terraces three atoms wide, between (100) steps. In rev-vdW-DF2's tests of this slab with Cl, CO and an adatom, a finer k-mesh than the energies' moved an energy of adsorption by up to 0.02 eV (1.3%), a wider cell (where the site was the same) by 0.006 eV (0.4%), and more held layers by 0.03 eV (1.7%), where the percentages are of those energies' mean size. The clean slab has no moment in rev-vdW-DF2, but r²SCAN+rVV10 has a magnetic state that is 2 meV an atom lower, which isn't used.", "method": "Plane-wave PAW DFT in our DFT code. rev-vdW-DF2 made the structures and vibrations, from starts that learned potentials proposed, and r²SCAN+rVV10, optB88-vdW and RPBE are single points on those structures. optB88-vdW is close kin to rev-vdW-DF2, so their agreement shows little, and RPBE has no dispersion, so it binds large fragments too weakly. A star marks what is adsorbed. Each fragment is alone in its cell on a clean face, where a film that grows is crowded and rough. Energies are electronic, with no zero-point energy unless they say so. The slab is Rh120, with its lowest 60 atoms held, in a cell of 1.78 nm² by 25 Å, with a dipole correction. Its k-mesh is 2×2 shifted for structures and 2×2 shifted for energies, which are extrapolated from a Gaussian smearing of 0.2 eV. Each energy had a search for lower electronic states. rev-vdW-DF2's also tested for a magnet, and the other methods have spin only where it found one. Wavenumbers are with the slab held still, so by the reduced mass the stretch of a bond to one of its atoms is too low, by up to about half where that atom is much the lighter. Reactants and products are each at their lowest found, and apart, from runs that aren't among those timed here. For a metal complex that any cycle doses, a whole silane, H2, O2, O3 and N2O, that is only among the forms in which it lands from the gas. Free molecules and solids were relaxed in rev-vdW-DF2 too, in cells and meshes of their own, and each method has one cutoff for them and the slab. Atoms count as bonded within 1.22 times the sum of their covalent radii plus 0.1 Å, and hollows of different stacking aren't told apart.", "search": "The learned potential PET-MAD began 18 scans and 40 guesses with the bonds half made, and refined the lowest, which it also tried at 24 other places. Another learned potential climbed from 32 copies of the lowest tops. DFT tried 1 of the lowest paths, and a lower one may exist. Moves between sites and conformers are taken to be faster than the step. One calculator jumped between all these structures, which is the likely cause of any warning on its trajectory's energy.", "known_errors": ["Against 15 barriers of small molecules on Ru, Rh, Ir and NiAl, derived from measurements (three are those of functionals that match molecular beams, one of them RPBE), the mean absolute error was 0.41 eV (46% of the mean size) in rev-vdW-DF2, 0.50 (55%) in r²SCAN+rVV10, 0.35 (39%) in optB88-vdW and 0.16 (18%) in RPBE. On average rev-vdW-DF2 put the 7 from the gas 0.56 eV (77%) too low, the 5 splittings on the surface 0.29 eV (31%) too low and the 3 recombinations 0.28 eV (22%) too high. In rev-vdW-DF2, 29 differences between them of over 0.2 eV (0.87 on average) were 58% off, and 86% had the right sign. So rev-vdW-DF2 missed our pass mark (0.2 eV and 25%, with differences under 50% off and 85% right in sign). RPBE met it. Trends between faces are barely tested. No measured case had a halogen, a precursor or a large ligand, or was on Mo or a silicide.", "In all 26 whole reactions that were checked against tabulated enthalpies (of metal halides, carbonyls and RuO₄), all four methods put the way from the gaseous precursor to the film too far uphill, by a mean 1.6 to 1.9 eV a molecule (47% to 57% of the mean size). Their spread doesn't show this error, and how it's shared among the steps is unknown.", "A random 162 steps were searched again on PET-MAD alone, about three times as hard and from another seed. In rev-vdW-DF2 its top was over 0.1 eV lower (about 14% of a typical barrier) in 24, and that much higher in 11. Only 10 of the lower ones were converged saddles that lead to the products, and those were at most 0.5 eV lower.", "As a test of the program alone, VASP made r²SCAN+rVV10 single points on the same structures for 1099 steps of smaller fragments without spin. Its barriers differed from our DFT code's by a mean 0.004 eV (0.6% of their mean size), and by at most 0.03."], "outcome": "The top is a saddle that was converged on DFT's forces, with a negative curvature along its mode. DFT relaxations from its two sides gave the structures before and after it. Those could stop at 0.05 eV/Å, so either may be a shelf and no true minimum.", "top_above_the_reactants_eV": {"rev-vdW-DF2": 0.74, "r²SCAN+rVV10": 0.72, "optB88-vdW": 0.81, "RPBE": 0.87, "range": "0.15 eV, 19% of their mean size (0.09 eV without RPBE)"}, "top_above_the_free_molecule_eV": {"rev-vdW-DF2": -2.89, "r²SCAN+rVV10": -3.52, "optB88-vdW": -2.75, "RPBE": 0.43, "range": "3.95 eV, 165% of their mean size (0.77 eV without RPBE)", "signs": "differ, but only by RPBE's"}, "reaction_energy_eV": {"rev-vdW-DF2": -1.35, "r²SCAN+rVV10": -1.49, "optB88-vdW": -1.35, "RPBE": -1.24, "range": "0.25 eV, 18% of their mean size (0.14 eV without RPBE)", "signs": "agree"}, "rates": {"about": "By transition-state theory, at kT/h over the highest in free energy of the top and the two sides, with no tunnelling, diffusion or count of equivalent paths. Where two fragments meet, a constant is per site, and is to be multiplied by both coverages. The adsorbate's atoms vibrate harmonically on a rigid slab, with imaginary modes and those under 50 cm⁻¹ raised to that, which understates the entropy of what is loosely bound.", "°C": [200, 300, 400], "forward": {"rev-vdW-DF2_zero_point_change_to_the_top_eV": -0.16, "rev-vdW-DF2_prefactor_over_the_top_at_300_°C_per_s": "6.6e+12", "log10_rate_constant_per_s": {"rev-vdW-DF2": [6.6, 7.8, 8.6], "r²SCAN+rVV10": [6.8, 7.9, 8.7], "optB88-vdW": [5.8, 7.1, 8.0], "RPBE": [5.2, 6.6, 7.6], "range": [1.6, 1.3, 1.1], "range_without_RPBE": [1.0, 0.8, 0.7]}}, "backward": {"rev-vdW-DF2_zero_point_change_to_the_top_eV": -0.09, "rev-vdW-DF2_prefactor_over_the_top_at_300_°C_per_s": "1.4e+13", "log10_rate_constant_per_s": {"rev-vdW-DF2": [-8.2, -4.5, -1.8], "r²SCAN+rVV10": [-9.5, -5.5, -2.7], "optB88-vdW": [-9.0, -5.1, -2.3], "RPBE": [-8.5, -4.6, -2.0], "range": [1.3, 1.0, 0.9], "range_without_RPBE": [1.3, 1.0, 0.9]}}, "from_the_gas": {"about": "Of an ideal gas that is trapped at every collision, and then either leaves or takes this step, on 15 sites a nm².", "collisions_per_site_and_s_at_10_Pa": [4900.0, 4400.0, 4100.0], "log10_chance_per_collision": {"rev-vdW-DF2": [0.0, 0.0, 0.0], "r²SCAN+rVV10": [0.0, 0.0, 0.0], "optB88-vdW": [0.0, 0.0, 0.0], "RPBE": [-7.9, -7.5, -7.2], "range": [7.9, 7.5, 7.2], "range_without_RPBE": [0.0, 0.0, 0.0]}}}, "in_rev-vdW-DF2": {"apart": {"Rh(EtCp)(chd)*": "Rh to 5 Rh; C to 1 Rh (×4); C to 2 Rh", "Rh(cyclo[C(CHCH3)CHCHCHCH])(chd)*": "Rh to 5 Rh; C to 1 Rh (×7)", "H*": "H to 2 Rh"}, "along_the_path": {"before": {"eV_against_the_top_on_the_structures_mesh": -0.73, "parting_C6–H7_Å": 1.1, "bonded": "Rh to 5 Rh; C to 1 Rh (×4); C to 2 Rh"}, "top": {"eV_against_the_top_on_the_structures_mesh": 0.0, "parting_C6–H7_Å": 1.45, "bonded": "Rh to 5 Rh; C to 1 Rh (×5); H to 1 Rh; C to 2 Rh"}, "after": {"eV_against_the_top_on_the_structures_mesh": -1.05, "parting_C6–H7_Å": 2.61, "bonded": "Rh to 5 Rh; C to 1 Rh (×8); H to 3 Rh"}}, "at_the_top": {"bonds_to_the_slab_Å": {"Rh1–Rh(s)": [2.64, 2.67, 2.72, 2.8, 2.86], "C6–Rh(s)": [2.37], "H7–Rh(s)": [1.8], "C9–Rh(s)": [2.13], "C10–Rh(s)": [2.23, 2.53], "C18–Rh(s)": [2.18], "C20–Rh(s)": [2.31], "C22–Rh(s)": [2.14]}, "own_bonds_Å": {"C2–C6": 1.51, "C6–C9": 1.45, "C9–C10": 1.47, "Rh1–C12": 2.41, "C10–C12": 1.47, "Rh1–C14": 2.14, "C12–C14": 1.42, "Rh1–C16": 2.28, "C9–C16": 1.46, "C14–C16": 1.44, "C18–C20": 1.44, "C20–C22": 1.45, "C22–C24": 1.52, "C24–C27": 1.54, "Rh1–C30": 2.23, "C18–C30": 1.47, "C27–C30": 1.53}, "bader_charge_e": -0.13, "bader_charges_e": {"Rh1": 0.23, "C2": 0.03, "C6": -0.04, "C9": -0.07, "C10": -0.13, "C12": -0.06, "C14": -0.07, "C16": -0.09, "C18": -0.08, "C20": -0.12, "C22": -0.09, "C24": 0.04, "C27": 0.02, "C30": -0.07}, "work_function_eV": {"clean": 5.14, "with_it": 4.13}, "d_band_centre_of_the_bonded_atoms_when_clean_eV": -1.74, "largest_move_of_a_slab_atom_Å": 0.2, "wavenumbers_cm-1": "822i 53 72 79 88 100 137 147 154 169 180 186 200 216 224 247 287 295 312 340 389 406 433 495 511 534 537 563 599 642 670 755 775 782 786 792 820 851 855 866 872 882 890 916 953 975 981 1000 1012 1017 1032 1041 1052 1063 1071 1090 1134 1147 1177 1211 1231 1237 1266 1291 1307 1309 1333 1346 1352 1356 1358 1365 1374 1412 1416 1435 1442 2542 2686 2774 2868 2917 2927 2939 2941 2950 2958 2982 2994 3017 3083 3118 3137", "structure_Å": "Rh1 0.00 0.00 0.95; C2 -4.27 -0.58 2.85; H3 -5.31 -0.79 2.54; H4 -3.66 -1.45 2.56; H5 -4.24 -0.48 3.95; C6 -3.76 0.69 2.22; H7 -4.19 0.52 0.85; H8 -4.41 1.57 2.35; C9 -2.35 1.01 2.31; C10 -1.79 2.25 1.75; H11 -2.29 3.24 1.92; C12 -0.34 2.15 1.98; H13 0.36 2.96 1.77; C14 -0.07 1.04 2.82; H15 0.83 0.91 3.42; C16 -1.25 0.22 2.85; H17 -1.39 -0.68 3.45; C18 1.53 -2.57 1.33; H19 0.58 -3.10 1.19; C20 2.69 -3.41 1.38; H21 2.49 -4.50 1.29; C22 3.94 -2.99 1.98; H23 4.52 -3.82 2.42; C24 3.83 -1.79 2.90; H25 4.81 -1.30 3.05; H26 3.53 -2.18 3.90; C27 2.79 -0.73 2.47; H28 3.20 -0.13 1.61; H29 2.69 0.02 3.27; C30 1.43 -1.30 2.07; H31 0.78 -1.45 2.95; Rh(s) -0.40 1.33 -1.38; Rh(s) 0.14 -1.31 -1.36; Rh(s) 2.01 0.47 -0.69; Rh(s) -2.55 0.86 0.19; Rh(s) -2.01 -1.81 0.03; Rh(s) -3.09 3.58 0.03; Rh(s) 2.48 -2.23 -0.60; Rh(s) 4.95 -3.03 0.09"}}, "notes": ["Whatever has over nine atoms other than H is in a wider cell than the rest. Each energy is taken against its own cell's clean slab."], "doubts": ["Some of these results are doubtful; see the notes after them."], "notes_on_the_results": {"doubts": ["Rh(EtCp)(chd)* has a ring that lies on the slab, and holds its Rh by only one carbon, so it's well on the way to splitting.", "Rh(cyclo[C(CHCH3)CHCHCHCH])(chd)* has a ring that lies on the slab, and holds its Rh by only one carbon, so it's well on the way to splitting."]}, "run_times": ["a search for a fragment's poses with the learned potential PET-MAD (151 atoms): 2,870 s on 16 vCPUs (Intel Xeon).", "a search for a step's saddles with the learned potential PET-MAD (151 atoms): 3,333 s on 16 vCPUs (AMD EPYC).", "rev-vdW-DF2 search for a saddle and its ends in our DFT code, with the learned potential PET-MAD choosing the steps (151 atoms): 2,991 s on 16 vCPUs (AMD EPYC).", "rev-vdW-DF2 relaxation of a slab in our DFT code (120 atoms): 124 s on 16 vCPUs (AMD EPYC).", "rev-vdW-DF2 single point on a slab in our DFT code, with a search for lower electronic states, 3 runs (120 to 151 atoms): 351 to 1,033 s each on 16 vCPUs (Intel Xeon).", "r²SCAN+rVV10 single point on a slab in our DFT code, with a search for lower electronic states, 2 runs (120 to 151 atoms): 295 to 962 s each on 16 vCPUs (AMD EPYC, Intel Xeon).", "optB88-vdW single point on a slab in our DFT code, with a search for lower electronic states, 2 runs (120 to 151 atoms): 85 to 129 s each on 16 vCPUs (AMD EPYC).", "RPBE single point on a slab in our DFT code, with a search for lower electronic states, 2 runs (120 to 151 atoms): 99 to 174 s each on 16 vCPUs (Intel Xeon).", "searches for saddles and their ends with a learned potential, and not DFT (151 atoms): 39 s on one shared H100.", "rev-vdW-DF2 force constants of an adsorbate by finite differences in our DFT code, 6 runs (151 atoms): 1,497 to 3,581 s each on 16 vCPUs (AMD EPYC, Intel Xeon)."]}